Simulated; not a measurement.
{"formula": "K2YNpTe4", "space_group": "P2/m", "property": "Bader charges", "method": {"name": "r²SCAN+rVV10, with Bader's analysis of the density", "program": "our DFT code", "known_error": "In our tests on over 100 crystals, our DFT code's and VASP's mean charges of an element differed by 0.01 e in the median, and by about 0.3 e at most, in perchlorates, where our DFT code's match a calculation with all the electrons."}, "notes": ["A Bader charge is not an oxidation state: in a salt it's usually smaller, and in an alloy it also counts how the atoms share the space.", "Our own script averages the atoms' charges, and gives any maximum of the density on a bond between two like atoms of a non-metal or metalloid to those atoms.", "The values leave out spin–orbit coupling.", "The remaining notes are on the crystal's structure and ground state.", "A partly filled 5f shell has several states in r²SCAN, and a calculation can end in one that is up to 0.1 eV per atom above the lowest, with another gap and another ranking of the magnetic orders.", "The ground state's moments on neptunium are the spins alone, without the orbital moments that spin–orbit coupling brings. The real moments on neptunium, and their order, may be quite different, or they may vanish.", "With moments on an open 5f shell, the gap in r²SCAN+rVV10 was typically one to two thirds of HSE06's in our tests, both without spin–orbit coupling, which may narrow them.", "With spin–orbit coupling a gap in r²SCAN+rVV10 is usually too narrow, so it needn't be nearer the real one than the gap without.", "r²SCAN+rVV10 can choose the wrong magnetic order, or give one to a crystal that really has none."], "caution": "The crystal's structure or ground state is in some doubt; see the notes after the results.", "structure": {"cell": {"a": 7.832, "b": 4.529, "c": 8.512, "beta": 107.94}, "sites": [["K", "1a", 0, 0, 0], ["K", "1e", 0.5, 0.5, 0], ["Y", "1f", 0, 0.5, 0.5], ["Np", "1g", 0.5, 0, 0.5], ["Te", "2m", 0.2323, 0, 0.7133], ["Te", "2n", 0.2561, 0.5, 0.2846]], "relaxed_in": "r²SCAN+rVV10", "starting_structure": "a calculated one from the Alexandria database"}, "values": {"mean_charges_e": {"K": 0.79, "Y": 1.89, "Np": 1.68, "Te": -1.29}, "mean_basin_volumes_Å3": {"K": 22.3, "Y": 16.8, "Np": 23.9, "Te": 50.5}}, "ground_state": {"method": "r²SCAN+rVV10", "program": "our DFT code", "energy_above_hull_meV_per_atom": 0, "magnetic_order": "antiferromagnetic", "kind_of_order_is_decided_in_this_method": false}, "notes_on_the_results": {"notes": ["The remaining notes are on the crystal's structure and ground state.", "Its orders lie further apart than couplings of spins could put them, mostly by their fillings of the 5f orbitals, so the order is in doubt."]}, "run_times": {"this_property": ["Our DFT code, r²SCAN+rVV10 single point with Bader charges (16 atoms, 64 k-points, spin-polarised): 3.2 min on 16 vCPUs (Intel Xeon)."]}}